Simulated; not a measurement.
{"formula": "NaCuUS3", "space_group": "Cmcm", "property": "electric field gradients and quadrupole couplings", "method": {"name": "r²SCAN", "program": "dft", "known_error": "In our tests on 74 crystals, none a known magnet or with a U, 83 quadrupole couplings lay typically 10% from the measured ones, but small ones can be far off, and in four salts with nearly degenerate d orbitals Fe's Mössbauer splittings were mostly 1.6 to 3 times too large."}, "notes": ["The gradients are for atoms at rest. Vzz is the tensor's principal value of largest size. A coupling is the size of eQVzz/h, for the isotope's tabulated quadrupole moment Q (Stone, IAEA, INDC(NDS)-0833, 2021). A site's number counts its element's sites in the structure's order.", "Spin–orbit coupling is left out, which can move the gradients at and beside U. In our tests it moved some heavy elements' by next to nothing, and Bi's in Bi₂Se₃ by over half.", "The gradients are those of the magnetic state, whose order, uneven filling of the orbitals or slight distortion can give a site a gradient or an asymmetry that the structure's symmetry forbids. Where it makes a site's atoms differ, the largest is given. An NQR line leaves out the hyperfine field of that order, which would split it.", "The remaining notes are on the crystal's structure and ground state.", "A partly filled 5f shell has several states in r²SCAN, and a calculation can end in one that is up to 0.1 eV per atom above the lowest, with another gap and another ranking of the magnetic orders.", "The ground state's moments on uranium are the spins alone, without the orbital moments that spin–orbit coupling brings. The real moments on uranium, and their order, may be quite different, or they may vanish.", "r²SCAN puts the filled 5f levels of uranium too high and the empty ones too low, so the real gap may be much wider than r²SCAN's.", "With spin–orbit coupling a gap in r²SCAN is usually too narrow, so it needn't be nearer the real one than the gap without.", "r²SCAN can choose the wrong magnetic order, or give one to a crystal that really has none."], "caution": "Some of these results are doubtful; see the notes after them.", "values": {"sites": {"Na": {"Vzz_1e21_V_per_m2": -0.27, "asymmetry": 0.93, "isotope": "23Na", "quadrupole_coupling_size_MHz": 0.676, "highest_NQR_line_MHz": 0.384}, "Cu": {"Vzz_1e21_V_per_m2": 0.58, "asymmetry": 0.13, "Vzz_axis": "along b", "isotope": "63Cu", "quadrupole_coupling_size_MHz": 3.08, "highest_NQR_line_MHz": 1.54}, "U": {"Vzz_1e21_V_per_m2": null}, "S1": {"Vzz_1e21_V_per_m2": 5.14, "asymmetry": 0.5, "isotope": "33S", "quadrupole_coupling_size_MHz": 8.62, "highest_NQR_line_MHz": 4.48}, "S2": {"Vzz_1e21_V_per_m2": 5.22, "asymmetry": 0.07, "isotope": "33S", "quadrupole_coupling_size_MHz": 8.76, "highest_NQR_line_MHz": 4.39}}}, "structure": {"cell": {"a": 3.92, "b": 12.781, "c": 10.392}, "sites": [["Na", "4c", 0, 0.2505, 0.25], ["Cu", "4c", 0, 0.5286, 0.25], ["U", "4a", 0, 0, 0], ["S", "4c", 0, 0.9254, 0.25], ["S", "8f", 0, 0.3656, 0.5733]], "relaxed_in": "r²SCAN", "starting_structure": "a calculated one from the Alexandria database"}, "ground_state": {"method": "r²SCAN", "program": "dft", "energy_above_hull_meV_per_atom": 0, "magnetic_order": "ferromagnetic", "kind_of_order_is_decided_in_this_method": false}, "notes_on_the_results": {"notes": ["In 10²¹ V/m², Vzz comes out as −14.4 (asymmetry 0.57) at U. That isn't given as a value, since the f shell may be partly filled, and this calculation can't be relied on for which of its orbitals are filled.", "By Löwdin's projections, Cu's d orbitals hold 9.72 electrons, and dxy + dx²−y² − (dxz + dyz)/2 − dz² is −0.02, with z along the axis of Vzz. These counts move charge from anions to cations, so they compare only between sites with like neighbours, and to about 0.03 electron. A positive imbalance makes Vzz more positive, but uneven p orbitals, which aren't counted, often outweigh it.", "Where the asymmetry is near 1, Vzz's sign and axis say little.", "The remaining notes are on the crystal's structure and ground state.", "The magnetic order is undecided, since the lowest states are too close to rank with confidence."]}, "run_times": {"this_property": ["r²SCAN single point with electric field gradients (12 atoms, 640 k-points, spin-polarised): 3.4 min on 16 vCPUs (Intel Xeon).", "r²SCAN single point (12 atoms, 640 k-points, spin-polarised): 3.8 min on 16 vCPUs (Intel Xeon).", "Together these used 1.9 vCPU-hours."]}}